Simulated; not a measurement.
{"formula": "Na3WO4Cl", "space_group": "P4/nmm", "property": "quasiparticle band gap", "method": {"name": "G₀W₀ from r²SCAN, without phonons or spin–orbit coupling, but for the values that name the coupling", "program": "dft", "known_error": "In our tests on 47 oxides of early transition metals, G₀W₀ from r²SCAN was nearly always too wide: by 0.3 eV on average against ten band gaps, and by 1.2 against 37 edges of absorption. With Ti, V or Cr that is probably partly because our basis is incomplete."}, "notes": ["For the gap with spin–orbit coupling, each band edge is moved as the coupling moves it in r²SCAN.", "Excitons absorb light below this gap: by some tens of meV in a covalent semiconductor, by up to several tenths of an eV in an oxide, and by 1 to 4 eV where molecular ions or separate groups, such as NO₂⁻ or VO₄³⁻, hold them.", "The DFT code gives the quasiparticle levels, and our own scripts extrapolate them in plane waves and k-points and interpolate them onto a denser mesh of k-points."], "caution": "Some of these results are doubtful; see the notes after them.", "values": {"band_gap_eV": 7.71, "gap_type": "indirect, but nearly direct", "valence_top_at": "A", "conduction_bottom_at": "Γ", "least_direct_gap_eV": 7.73, "least_direct_gap_at": "Γ", "numerical_error_eV": 0.09, "quasiparticle_weight_at_valence_top": 0.78, "quasiparticle_weight_at_conduction_bottom": 0.86, "gap_between_the_same_states_in_r²SCAN_eV": 5.29, "gap_between_the_same_states_with_bare_exchange_eV": 14.5, "band_gap_with_spin_orbit_eV": 7.7, "least_direct_gap_with_spin_orbit_eV": 7.72}, "structure": {"origin_choice": 2, "cell": {"a": 7.466, "c": 5.31}, "sites": [["Na", "2c", 0.25, 0.25, 0.3536], ["Na", "4d", 0, 0, 0], ["W", "2b", 0.75, 0.25, 0.5], ["O", "8i", 0.25, 0.5593, 0.298], ["Cl", "2c", 0.25, 0.25, 0.8386]], "relaxed_in": "r²SCAN", "starting_structure": "a measured one from the Crystallography Open Database"}, "ground_state": {"method": "r²SCAN", "program": "dft", "energy_above_hull_meV_per_atom": 3, "band_gap_eV": 5.29, "band_gap_with_spin_orbit_eV": 5.28, "magnetic_order": "none"}, "notes_on_the_results": {"notes": ["Other k-points, in another valley or along a flat band, lie so near an edge in energy that whether the gap is direct is too close to tell. Taken at face value, the valence band is 0.02 eV lower at Z than at A.", "In r²SCAN the valence-band top is at Z, where G₀W₀'s band is too near its own top to tell which is higher.", "On 16 k-points, with the screening and the empty bands cut off at 100 eV, G₀W₀'s gap is an unconverged 7.26 eV. Extrapolating the mesh, from 8 and 16 points, changes that by 0.00 eV. Extrapolating the basis, by runs with harder PAW files and cutoffs of up to 260 eV on a coarser mesh, and by a remainder that is fitted to higher cutoffs in small cells, changes it by +0.45 eV. The numerical error is about ±0.09 eV, mostly from the basis.", "Leaving out phonons usually makes so wide a gap wider than the real one, but G₀W₀ itself can fall short here, and the two errors then partly cancel: against measured gaps with the phonons' narrowing removed, G₀W₀ from r²SCAN was 0.3 eV too narrow in MgO and 0.9 in LiF.", "Spin–orbit coupling changes r²SCAN's gap by under 0.02 eV."]}, "run_times": {"this_property": ["G₀W₀@r²SCAN quasiparticle energies with their ground state, 5 runs (18 atoms): from 16 s (2 k-points, 744 bands, 100 eV screening cutoff) to 72 s (16 k-points, 744 bands, 100 eV screening cutoff) on 4 vCPUs (Intel Xeon), summing to 3.6 min.", "G₀W₀@r²SCAN quasiparticle energies with their ground state (18 atoms, 2 k-points, 2,903 bands, 260 eV screening cutoff): 85 s on 16 vCPUs (Intel Xeon).", "r²SCAN single point with band energies (18 atoms, 45 k-points, bands at 2 k-points): 10 s on 4 vCPUs (Intel Xeon).", "r²SCAN+SOC single point with band energies (18 atoms, 45 k-points, with a search for the band edges over many further k-points): 10 s on 16 vCPUs (Intel Xeon).", "Together these used 41 vCPU-minutes."]}}